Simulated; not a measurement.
{"formula": "BaSr2Bi2", "space_group": "P-3m1", "property": "orbital make-up of the electronic states", "method": {"name": "r²SCAN+rVV10, with Löwdin's projections of the states", "program": "our DFT code", "known_error": "In our tests on 61 crystals, our DFT code and VASP agreed within 0.05 eV on a centre and 1 point on a share nine times in ten, but another choice of orbitals often changes a share by 10 to 60% of itself, and typically moves a centre by 0.1 eV, or by 0.3 for an early metal's d and 0.7 for a metal's p."}, "notes": ["Our DFT code projects the states on free atoms' orbitals, made orthogonal by Löwdin's method, and our own script averages over energy, so counts and shares are approximate.", "A shell's centre is the mean energy of the middle 80% of its filled states, over all its element's atoms, and its marks are the means around their 10% and 90% points. Its count includes its share of the bonds, so a formally empty shell has one too.", "Energies are from the valence-band top, and states are counted down to −17 eV. A shell may have gaps between its marks, so its centre is a mean and needn't be a level. Weight in a distant band can pull a mark far out, and the centre too.", "The shares of the highest filled and the lowest empty state are means over any states that are degenerate with them. Those within 0.3 eV can differ, since a flatter band nearby can outweigh that state.", "The rest of the states lies in shells that aren't named, such as most elements' outer s, or in no orbital, as between the atoms. Most metals' empty p shells aren't projected on, so their neighbours' counts and shares take in part of that weight.", "The empty d shells of Ba and Sr are projected on for the shares, and not for the counts.", "The d shells of Ba and Sr are wide enough to take in part of the neighbours' states, so their weight in the filled states can be too high.", "These states are calculated without spin–orbit coupling, which would split Ba 5p and Bi 6p.", "The remaining notes are on the crystal's structure and ground state.", "Without spin–orbit coupling, the gap in r²SCAN+rVV10 of a compound of Pb, Bi or Po can be far wider than the real one, as it is in PbTe and Bi₂Te₃.", "With spin–orbit coupling a gap in r²SCAN+rVV10 is usually too narrow, so it needn't be nearer the real one than the gap without."], "structure": {"cell": {"a": 5.523, "c": 8.289}, "sites": [["Ba", "1a", 0, 0, 0], ["Sr", "2d", "1/3", "2/3", 0.3486], ["Bi", "2d", "1/3", "2/3", 0.768]], "relaxed_in": "r²SCAN+rVV10", "starting_structure": "a calculated one from the Alexandria database"}, "values": {"filled_shells": {"Ba 5p": {"electrons_per_atom": 6.0, "centre_eV": -13.49, "lower_mark_eV": -13.5, "upper_mark_eV": -13.4}, "Bi 6s": {"electrons_per_atom": 1.8, "centre_eV": -9.45, "lower_mark_eV": -9.6, "upper_mark_eV": -9.4}, "Bi 6p": {"electrons_per_atom": 5.0, "centre_eV": -0.88, "lower_mark_eV": -1.7, "upper_mark_eV": -0.3}}, "shares_within_0.3_eV_of_the_valence_band_top_percent": {"Bi 6p": 73, "Sr 4d": 18, "Ba 5d": 3, "Bi 6s": 1, "the rest": 4}, "shares_within_0.3_eV_of_the_conduction_band_bottom_percent": {"Sr 4d": 50, "Ba 5d": 38, "Bi 6p": 3, "Bi 6s": 1, "the rest": 8}, "shares_of_the_highest_filled_state_percent": {"Bi 6p": 74, "Sr 4d": 21, "Bi 6s": 3, "the rest": 2}, "shares_of_the_lowest_empty_state_percent": {"Ba 5d": 51, "Sr 4d": 38, "Bi 6s": 1, "the rest": 9}}, "ground_state": {"method": "r²SCAN+rVV10", "program": "our DFT code", "energy_above_hull_meV_per_atom": 6, "magnetic_order": "none"}, "notes_on_the_results": {"notes": ["The highest energy at which Ba 5p holds most of the states is −13.41 eV, and the next band begins 3.60 eV above that."]}, "run_times": {"this_property": ["Our DFT code, r²SCAN+rVV10 single point with density of states, 2 runs (5 atoms, 108 k-points, 1,008-point k-mesh for the density of states): 10 s each on 16 vCPUs (AMD EPYC).", "Of these, the runs added for the analysis of the shells (methods run: r²SCAN+rVV10) used 2.7 vCPU-minutes.", "Of these, the runs added for the analysis of the band edges (methods run: r²SCAN+rVV10) used 2.7 vCPU-minutes.", "A calculation may also rest on runs that weren't added for it."]}}